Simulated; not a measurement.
{"formula": "La6RuGa2", "space_group": "P-62m", "property": "Bader charges", "method": {"name": "r²SCAN, with Bader's analysis of the density", "program": "our DFT code", "known_error": "In our tests on over 100 crystals, our DFT code's and VASP's mean charges of an element differed by 0.01 e in the median, and by about 0.3 e at most, in perchlorates, where our DFT code's match a calculation with all the electrons."}, "notes": ["Sites are numbered by element in the order of the structure's list, and are given only where an element's atoms differ by 0.05 e or more.", "A Bader charge is not an oxidation state: in a salt it's usually smaller, and in an alloy it also counts how the atoms share the space.", "Our own script averages the atoms' charges, and gives any maximum of the density on a bond between two like atoms of a non-metal or metalloid to those atoms.", "Electrons between the atoms, as in an electride, count as an atom's unless the density has a maximum there."], "values": {"mean_charges_e": {"La": 0.93, "Ru": -2.08, "Ga": -1.76}, "charges_of_unlike_sites_e": {"La1": 1.06, "La2": 0.8}, "mean_basin_volumes_Å3": {"La": 27.1, "Ru": 32.1, "Ga": 33.7}}, "structure": {"cell": {"a": 8.139, "c": 4.568}, "sites": [["La", "3f", 0.4154, 0, 0], ["La", "3g", 0.76, 0, 0.5], ["Ru", "1a", 0, 0, 0], ["Ga", "2d", "1/3", "2/3", 0.5]], "relaxed_in": "r²SCAN", "starting_structure": "a calculated one from the Alexandria database"}, "ground_state": {"method": "r²SCAN", "program": "our DFT code", "energy_above_hull_meV_per_atom": 37, "magnetic_order": "none"}, "run_times": {"this_property": ["Our DFT code, r²SCAN single point with Bader charges (9 atoms, 396 k-points): 56 s on 4 vCPUs (AMD EPYC)."]}}